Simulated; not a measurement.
{"formula": "BaMnF6", "space_group": "Fm-3m", "property": "band gap and magnetic moments under pressure", "method": {"name": "r²SCAN+U (U = 1.7 eV on Mn), from cells of slightly less and more volume with the shape and atoms relaxed, at 0 K", "program": "dft", "known_error": "In our tests of r²SCAN on nine mostly stiff crystals without moments, the gap's dE/d ln V was on average 1.0 eV from the measured one and its dE/dP 7 meV per GPa, though a soft crystal's error per GPa can be many times that, and those tests say nothing of a magnet's slopes."}, "notes": ["The remaining notes are on the crystal's structure and ground state.", "In our tests on five chlorides and bromides, the gap in r²SCAN with a U was up to 1.5 eV too narrow. We have tested no fluoride, whose gap may be several eV too narrow.", "r²SCAN+U can choose the wrong magnetic order, or give one to a crystal that really has none."], "caution": "Some of these results are doubtful; see the notes after them.", "structure": {"cell": {"a": 8.78}, "sites": [["Ba", "4a", 0, 0, 0], ["Mn", "4b", 0.5, 0.5, 0.5], ["F", "24e", 0.2939, 0, 0]], "relaxed_in": "r²SCAN+U (U = 1.7 eV on Mn)", "starting_structure": "a calculated one from the Alexandria database"}, "values": {"gap_slope_with_pressure_meV_per_GPa": 47.5, "gap_slope_with_log_volume_eV": -2.14, "least_direct_gap_slope_with_log_volume_eV": -2.14, "log_moment_slope_with_log_volume": 0.08, "hydrostatic_bulk_modulus_GPa": 45.0}, "ground_state": {"method": "r²SCAN+U", "program": "dft", "energy_above_hull_meV_per_atom": 90, "band_gap_eV": 4.16, "magnetic_order": "antiferromagnetic", "kind_of_order_is_decided_in_this_method": false}, "notes_on_the_results": {"notes": ["With 2% less and more volume (steps of 0.02 in ln V), and the shape and atoms relaxed, in the same magnetic order, the pressure changes by +0.95 and −0.85 GPa, which is a bulk modulus of 45.0 GPa.", "The r²SCAN+U gap changes by +44 meV when squeezed and by −42 meV when stretched, so dE/d ln V is −2.14 eV and dE/dP is 47.5 meV per GPa.", "The gap stays direct, so the least direct gap has nearly the same slope.", "The integral of the spin density's size, which is 0.41 μB per atom, changes by −0.16% when squeezed and by +0.16% when stretched, so d ln m/d ln V is 0.08.", "Its elastic constants didn't settle whether the structure is mechanically stable, and these results are for it with its symmetry kept.", "The remaining notes are on the crystal's structure and ground state.", "The crystal lies 90 meV per atom above another structure of this formula, one built by analogy with a form of BaCrF₆, in space group R-3m.", "The magnetic order is undecided, since the lowest states are too close to rank with confidence.", "The gap depends on the order: in r²SCAN+U and on the same k-points, another state, with a net moment of 3.0 μB per formula unit, has a gap that is 0.19 eV narrower."]}, "run_times": {"this_property": ["r²SCAN+U relaxation in a fixed cell, 5 runs (16 atoms, 108 k-points, spin-polarised): from 10 s (1 step) to 15 s (3 steps) on 16 vCPUs, summing to 61 s.", "r²SCAN+U single point with band energies, 3 runs (16 atoms, 108 k-points, bands at 21 k-points, spin-polarised): 8 to 13 s each on 16 vCPUs (AMD EPYC), summing to 30 s.", "Together these used 24 vCPU-minutes."]}}